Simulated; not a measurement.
{"step": "Si2* → 2 Si*", "face": "Ru(0001)", "about": "Part of a survey of atoms and small clusters of C, B, Si and P, some with N or O, which a precursor or co-reactant might leave in the thermal atomic layer deposition of Ru on itself. The slab was cut from the crystal at rev-vdW-DF2's lattice (a = 2.711, c = 4.276 Å), and is 6.4 Å thick, with its lowest 50% of atoms held. In rev-vdW-DF2's tests of this slab with Cl, CO and an adatom, a finer k-mesh than the energies' moved an energy of adsorption by up to 0.01 eV (0.5%), a wider cell (where the site was the same) by 0.01 eV (0.6%), and more held layers by 0.07 eV (3.3%), where the percentages are of those energies' mean size.", "method": "Plane-wave PAW DFT in our DFT code. rev-vdW-DF2 made the structures and vibrations, from starts that learned potentials proposed, and r²SCAN+rVV10, optB88-vdW and RPBE are single points on those structures. optB88-vdW is close kin to rev-vdW-DF2, so their agreement shows little, and RPBE has no dispersion, so it binds large fragments too weakly. A star marks what is adsorbed. Each fragment is alone in its cell on a clean face, where a film that grows is crowded and rough. Energies are electronic, with no zero-point energy unless they say so. The slab is Ru64, with its lowest 32 atoms held, in a cell of 1.02 nm² by 22.5 Å, with a dipole correction. Its k-mesh is 2×2 shifted for structures and 3×3 shifted for energies, which are extrapolated from a Gaussian smearing of 0.2 eV. Each energy had a search for lower electronic states. rev-vdW-DF2's also tested for a magnet, and the other methods have spin only where it found one. Wavenumbers are with the slab held still, so by the reduced mass the stretch of a bond to one of its atoms is too low, by up to about half where that atom is much the lighter. Reactants and products are each at their lowest found, and apart, from runs that aren't among those timed here. Atoms count as bonded within 1.22 times the sum of their covalent radii plus 0.1 Å, and hollows of different stacking aren't told apart.", "search": "The learned potential PET-MAD began 18 scans and 40 guesses with the bonds half made, and refined the lowest, which it also tried at 24 other places. Another learned potential climbed from 32 copies of the lowest tops. DFT tried 2 of the lowest paths, and a lower one may exist. Moves between sites and conformers are taken to be faster than the step. One calculator jumped between all these structures, which is the likely cause of any warning on its trajectory's energy.", "known_errors": ["Against 15 barriers of small molecules on Ru, Rh, Ir and NiAl, derived from measurements (three are those of functionals that match molecular beams, one of them RPBE), the mean absolute error was 0.41 eV (46% of the mean size) in rev-vdW-DF2, 0.50 (55%) in r²SCAN+rVV10, 0.35 (39%) in optB88-vdW and 0.16 (18%) in RPBE. On average rev-vdW-DF2 put the 7 from the gas 0.56 eV (77%) too low, the 5 splittings on the surface 0.29 eV (31%) too low and the 3 recombinations 0.28 eV (22%) too high. In rev-vdW-DF2, 29 differences between them of over 0.2 eV (0.87 on average) were 58% off, and 86% had the right sign. So rev-vdW-DF2 missed our pass mark (0.2 eV and 25%, with differences under 50% off and 85% right in sign). RPBE met it. Trends between faces are barely tested. No measured case had a halogen, a precursor or a large ligand, or was on Mo or a silicide.", "No measured case had B, Si, P, a bare cluster or a C–C scission, and the error in an energy of formation grows with each atom.", "A random 162 steps were searched again on PET-MAD alone, about three times as hard and from another seed. In rev-vdW-DF2 its top was over 0.1 eV lower (about 14% of a typical barrier) in 24, and that much higher in 11. Only 10 of the lower ones were converged saddles that lead to the products, and those were at most 0.5 eV lower.", "As a test of the program alone, VASP made r²SCAN+rVV10 single points on the same structures for 1099 steps of smaller fragments without spin. Its barriers differed from our DFT code's by a mean 0.004 eV (0.6% of their mean size), and by at most 0.03."], "outcome": "The top is a saddle that was converged on DFT's forces, with a negative curvature along its mode. DFT relaxations from its two sides gave the structures before and after it. Those could stop at 0.05 eV/Å, so either may be a shelf and no true minimum.", "top_above_the_reactants_eV": {"rev-vdW-DF2": 0.22, "r²SCAN+rVV10": 0.25, "optB88-vdW": 0.19, "RPBE": 0.29, "range": "0.10 eV, 42% of their mean size (0.06 eV without RPBE)"}, "reaction_energy_eV": {"rev-vdW-DF2": -0.16, "r²SCAN+rVV10": -0.22, "optB88-vdW": -0.18, "RPBE": -0.08, "range": "0.14 eV, 88% of their mean size (0.06 eV without RPBE)", "signs": "agree"}, "rates": {"about": "By transition-state theory, at kT/h over the highest in free energy of the top and the two sides, with no tunnelling, diffusion or count of equivalent paths. Where two fragments meet, a constant is per site, and is to be multiplied by both coverages. The adsorbate's atoms vibrate harmonically on a rigid slab, with imaginary modes and those under 50 cm⁻¹ raised to that, which understates the entropy of what is loosely bound.", "°C": [200, 300, 400], "forward": {"rev-vdW-DF2_zero_point_change_to_the_top_eV": 0.0, "rev-vdW-DF2_prefactor_over_the_top_at_300_°C_per_s": "2.5e+12", "log10_rate_constant_per_s": {"rev-vdW-DF2": [10.1, 10.5, 10.8], "r²SCAN+rVV10": [9.7, 10.2, 10.5], "optB88-vdW": [10.4, 10.8, 11.0], "RPBE": [9.4, 9.9, 10.3], "range": [1.0, 0.9, 0.7], "range_without_RPBE": [0.7, 0.6, 0.5]}}, "backward": {"rev-vdW-DF2_zero_point_change_to_the_top_eV": -0.01, "rev-vdW-DF2_prefactor_over_the_top_at_300_°C_per_s": "4.5e+12", "log10_rate_constant_per_s": {"rev-vdW-DF2": [8.8, 9.5, 10.0], "r²SCAN+rVV10": [7.8, 8.6, 9.2], "optB88-vdW": [8.8, 9.5, 10.0], "RPBE": [8.9, 9.6, 10.0], "range": [1.1, 1.0, 0.8], "range_without_RPBE": [1.0, 0.9, 0.8]}}}, "in_rev-vdW-DF2": {"apart": {"Si2*": "Si to 3 Ru (×2)", "Si*": "Si to 3 Ru"}, "along_the_path": {"before": {"eV_against_the_top_on_the_structures_mesh": -0.24, "parting_Si1–Si2_Å": 2.7, "bonded": "Si to 3 Ru (×2)"}, "top": {"eV_against_the_top_on_the_structures_mesh": 0.0, "parting_Si1–Si2_Å": 3.73, "bonded": "Si to 3 Ru (×2)"}, "after": {"eV_against_the_top_on_the_structures_mesh": -0.05, "parting_Si1–Si2_Å": 4.18, "bonded": "Si to 3 Ru (×2)"}}, "at_the_top": {"bonds_to_the_slab_Å": {"Si1–Ru(s)": [2.35, 2.37, 2.37], "Si2–Ru(s)": [2.32, 2.33, 2.72]}, "bader_charge_e": 0.93, "bader_charges_e": {"Si1": 0.47, "Si2": 0.45}, "work_function_eV": {"clean": 5.3, "with_it": 5.14}, "d_band_centre_of_the_bonded_atoms_when_clean_eV": -1.46, "largest_move_of_a_slab_atom_Å": 0.14, "wavenumbers_cm-1": "75i 195 205 231 320 325", "structure_Å": "Si1 0.00 0.00 1.72; Si2 -1.39 -3.45 1.84; Ru(s) -1.47 -0.87 0.09; Ru(s) -0.03 1.64 0.04; Ru(s) 1.43 -0.86 0.04; Ru(s) -1.39 -5.51 0.05; Ru(s) -2.84 -3.19 0.04; Ru(s) 0.06 -3.21 0.04"}}, "doubts": ["Some of these results are doubtful; see the notes after them."], "notes_on_the_results": {"doubts": ["Si2* has Si and Si 2.67 Å apart, well beyond a single bond, so they're neighbours with at most a weak bond, and parting them may be no more than a hop."]}, "run_times": ["a search for a fragment's poses with the learned potential PET-MAD (66 atoms): 194 s on 16 vCPUs (Intel Xeon).", "a search for a step's saddles with the learned potential PET-MAD (66 atoms): 242 s on 16 vCPUs (AMD EPYC).", "rev-vdW-DF2 search for a saddle and its ends in our DFT code, with the learned potential PET-MAD choosing the steps (66 atoms): 329 s on 16 vCPUs (AMD EPYC).", "rev-vdW-DF2 relaxation of a slab in our DFT code (64 atoms): 29 s on 16 vCPUs (AMD EPYC).", "rev-vdW-DF2 single point on a slab in our DFT code, with a search for lower electronic states, 3 runs (64 to 66 atoms): 16 to 310 s each on 16 vCPUs (AMD EPYC).", "r²SCAN+rVV10 single point on a slab in our DFT code, with a search for lower electronic states, 2 runs (64 to 66 atoms): 130 to 158 s each on 16 vCPUs (AMD EPYC).", "optB88-vdW single point on a slab in our DFT code, with a search for lower electronic states, 2 runs (64 to 66 atoms): 32 to 52 s each on 16 vCPUs (AMD EPYC, Intel Xeon).", "RPBE single point on a slab in our DFT code, with a search for lower electronic states, 2 runs (64 to 66 atoms): 24 to 34 s each on 16 vCPUs (AMD EPYC).", "searches for saddles and their ends with a learned potential, and not DFT (66 atoms): 15 s on one shared H100.", "rev-vdW-DF2 force constants of an adsorbate by finite differences in our DFT code (66 atoms): 131 s on 16 vCPUs (AMD EPYC)."]}